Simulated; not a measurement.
{"formula": "K2PO4", "space_group": "P2_1/c", "property": "electric field gradients and quadrupole couplings", "method": {"name": "r²SCAN", "program": "dft", "known_error": "In our tests on 74 crystals, 83 quadrupole couplings of various elements lay typically 10% from the measured ones, and within 25% four times in five, though small ones can be far off."}, "notes": ["The gradients are for atoms at rest. Vzz is the tensor's principal value of largest size. A coupling is the size of eQVzz/h, for the isotope's tabulated quadrupole moment Q (Stone, IAEA, INDC(NDS)-0833, 2021). A site's number counts its element's sites in the structure's order.", "The remaining notes are on the crystal's structure and ground state.", "The gap in r²SCAN is typically 20 to 30% too narrow, by our tests."], "structure": {"cell": {"a": 5.886, "b": 10.195, "c": 7.349, "beta": 99.56}, "sites": [["K", "4e", 0.2379, 0.23, 0.4734], ["K", "4e", 0.2519, 0.5841, 0.3285], ["P", "4e", 0.277, 0.5756, 0.7796], ["O", "4e", 0.0688, 0.651, 0.8177], ["O", "4e", 0.2248, 0.0536, 0.1793], ["O", "4e", 0.3913, 0.5378, 0.9995], ["O", "4e", 0.4568, 0.6557, 0.7042]], "relaxed_in": "r²SCAN", "starting_structure": "a calculated one from the Materials Project"}, "values": {"sites": {"K1": {"Vzz_1e21_V_per_m2": -1.67, "asymmetry": 0.68, "Vzz_axis": "at 34° to its shortest bond (to O)", "isotope": "39K", "quadrupole_coupling_size_MHz": 2.44, "highest_NQR_line_MHz": 1.31}, "K2": {"Vzz_1e21_V_per_m2": -1.15, "asymmetry": 0.73, "Vzz_axis": "at 25° to its shortest bond (to O)", "isotope": "39K", "quadrupole_coupling_size_MHz": 1.67, "highest_NQR_line_MHz": 0.906}, "P": {"Vzz_1e21_V_per_m2": 7.54, "asymmetry": 0.08}, "O1": {"Vzz_1e21_V_per_m2": 7.21, "asymmetry": 0.49, "isotope": "17O", "quadrupole_coupling_size_MHz": 4.46, "highest_NQR_line_MHz": 1.28}, "O2": {"Vzz_1e21_V_per_m2": 7.6, "asymmetry": 0.25, "isotope": "17O", "quadrupole_coupling_size_MHz": 4.71, "highest_NQR_line_MHz": 1.39}, "O3": {"Vzz_1e21_V_per_m2": 28.2, "asymmetry": 0.56, "isotope": "17O", "quadrupole_coupling_size_MHz": 17.5, "highest_NQR_line_MHz": 4.97}, "O4": {"Vzz_1e21_V_per_m2": 7.43, "asymmetry": 0.26, "isotope": "17O", "quadrupole_coupling_size_MHz": 4.6, "highest_NQR_line_MHz": 1.36}}}, "ground_state": {"method": "r²SCAN", "program": "dft", "energy_above_hull_meV_per_atom": 36, "magnetic_order": "none"}, "run_times": {"this_property": ["r²SCAN single point with electric field gradients (28 atoms, 90 k-points): 9 s on 16 vCPUs (AMD EPYC)."]}}